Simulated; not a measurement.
{"formula": "SrAl12O19", "space_group": "P6_3mc", "property": "piezoelectric response", "method": {"name": "r²SCAN, from the Berry phases and stresses of strained cells, the Born charges and the vibrations at Γ, at 0 K", "program": "dft", "known_error": "In our tests of r²SCAN on three crystals like wurtzite, d₃₃ was 2 to 20% from the measured one, and a soft crystal's coefficients, or those whose electrons' and atoms' parts largely cancel, can be much further off."}, "notes": ["The coefficients are the independent ones of one domain, in Voigt's notation, with x along a and y in the plane of a and b. e is for a held strain, and d for a free crystal. Both change sign in the inverted crystal.", "The remaining notes are on the crystal's structure and ground state.", "The gap in r²SCAN is typically 20 to 30% too narrow, by our tests."], "caution": "Some of these results are doubtful; see the notes after them.", "structure": {"cell": {"a": 5.567, "c": 22.023}, "sites": [["Sr", "2b", "1/3", "2/3", 0.0002], ["Al", "2a", 0, 0, 0.0132], ["Al", "2a", 0, 0, 0.2527], ["Al", "2b", "1/3", "2/3", 0.2807], ["Al", "2b", "1/3", "2/3", 0.4433], ["Al", "2b", "1/3", "2/3", 0.5621], ["Al", "2b", "1/3", "2/3", 0.7245], ["Al", "6c", 0.1676, 0.8324, 0.8612], ["Al", "6c", 0.1693, 0.8307, 0.1445], ["O", "2a", 0, 0, 0.1027], ["O", "2a", 0, 0, 0.3989], ["O", "2b", "1/3", "2/3", 0.1981], ["O", "2b", "1/3", "2/3", 0.8068], ["O", "6c", 0.1546, 0.8454, 0.7001], ["O", "6c", 0.1555, 0.8445, 0.3035], ["O", "6c", 0.1809, 0.8191, 0.5036], ["O", "6c", 0.4976, 0.5024, 0.1047], ["O", "6c", 0.4979, 0.5021, 0.9007]], "relaxed_in": "r²SCAN", "starting_structure": "a calculated one from the Alexandria database"}, "values": {"largest_longitudinal_e_C_per_m2": 1.07, "largest_longitudinal_d_pC_per_N": 3.9, "largest_shear_d_pC_per_N": 3.6, "size_of_hydrostatic_d_pC_per_N": 2.5, "largest_longitudinal_g_mV_m_per_N": 34.5, "largest_thickness_coupling_k2_percent": 3.3, "largest_shear_thickness_coupling_k2_percent": 1.8, "largest_clamped_film_e31f_C_per_m2": 0.41, "largest_harvesting_figure_GPa": 1.8, "e_C_per_m2": {"e15": -0.04, "e31": -0.04, "e33": 1.07}, "d_pC_per_N": {"d15": -0.3, "d31": -0.7, "d33": 3.9}, "elastic_constants_GPa": {"C11": 439, "C12": 164, "C13": 98.0, "C33": 309, "C44": 112}}, "ground_state": {"method": "r²SCAN", "program": "dft", "energy_above_hull_meV_per_atom": 0, "magnetic_order": "none"}, "notes_on_the_results": {"notes": ["The longitudinal e is largest in size along c, at +1.07 C/m². Of that, +0.01 comes from the electrons with the atoms held, and +1.06 from the atoms' shifts, to which the vibration at 191 cm⁻¹ (66% Al, 23% O and 12% Sr, by kinetic energy) gives +1.32.", "A plate's most nearly longitudinal thickness vibration has a coupling k² of up to 3.3%, with the plate's normal along c. Along it, the static permittivity with the cell held is 12.4, and the stiffness against stretching is 309 GPa. A shear thickness vibration's k² is up to 1.8%, with the normal along any direction 35° from c. Its motion is along (x, y, z) = (0.75, 0.00, −0.66) if the normal lies between x and z, with an e of 0.49 C/m² in size and a stiffness at zero field of 132 GPa. The static permittivity along that normal is 11.5.", "In a film that its substrate holds in the plane, the transverse coefficient e₃₁,f, which is the charge on its faces for a stretch in the plane, is up to 0.41 C/m² in size, with the film's normal along any direction 58° from c. With that normal, e₃₁,f is +0.41 C/m² for a stretch along (x, y, z) = (−0.53, 0.00, 0.85) if the normal lies between x and z, against −0.04 for one across that. Of the +0.41, 0.00 comes from the electrons with the atoms held, and +0.41 from the atoms' shifts, to which the vibration at 191 cm⁻¹ (66% Al, 23% O and 12% Sr, by kinetic energy) gives +0.46. The harvesting figure e₃₁,f²/ε is up to 1.8 GPa, with the normal along any direction 59° from c, where the film's relative permittivity is 10.5.", "In size, the largest longitudinal d is 3.9 pC/N, along c. The largest voltage coefficient g of a plate with electrodes on its faces, which is d over the free crystal's permittivity, both along its normal, is 34.5 mV m/N, along c. The largest shear coefficient of any cut is 3.6 pC/N in size, with the field along any direction 35° from c, and the shear in a plane that contains the field. The hydrostatic coefficient, which is the polarisation that an equal pressure on all sides gives, is 2.5 pC/N in size. For a field along the polar axis, in whichever sense gives the larger result, the least of the three principal strain coefficients is −0.7 pC/N. That is no further from zero than its error of 0.8 pC/N, so its sign isn't settled."]}, "run_times": {"this_property": ["r²SCAN DFPT Γ-point phonons, permittivity and Born charges with their ground state (64 atoms, 16 k-points, further k-points of its own for the field's response): 2.2 min on 16 vCPUs (AMD EPYC).", "r²SCAN single point with Berry-phase polarisation, 5 runs (64 atoms, 50 k-points): 10 to 26 s each on 16 vCPUs, summing to 87 s.", "Together these used 58 vCPU-minutes."]}}